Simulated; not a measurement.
{"formula": "Ba4CrPa3O12", "space_group": "Im-3m", "property": "relaxed structure and formation energy", "method": {"name": "r²SCAN", "program": "dft", "known_error": "On compounds of Pa to Cm in our tests, with or without rVV10, it missed over 50 measured formation enthalpies by 0.07 to 0.08 eV per atom and 147 volumes by 2.2% on average. Its competing phases and elements may have used any of our builds. Put on one zero, their energies agreed within 0.13 meV per atom in nine of ten, but about one magnetic run in fifty ended in another state."}, "notes": ["A learned potential took the relaxation's first steps, and DFT finished it. No distortion of lower symmetry was looked for, except any that an order of spins or orbitals brings, so the crystal may be unstable against one.", "The values with spin–orbit coupling rest on a further run, with no atom moved and the spins started along c. All the others leave it out. With Pa to Cm we haven't tested the coupling's effect on the formation energy against measurement, and it can differ much between functionals and between programs.", "The hull is built from a list of measured and predicted phases of these elements, in the same method. Most of those were relaxed by a learned potential and then loosely by DFT, which in a few left the potential's cell as it was.", "In our tests the cohesive energies of 22 transition metals missed by 0.4 eV per atom on average, and a compound carries its elements' errors in proportion.", "In our tests the cohesive energies of Th to Cm missed by up to 1 eV per atom.", "The states at the Fermi level are averaged over about 0.1 eV.", "A label such as O1 counts that element's sites, in the structure's order.", "Our list of phases has no other structure of this formula, so none was compared.", "Few compounds of Pa have been made, so a missing competing phase is likelier than usual.", "A partly filled 5f shell has several states in r²SCAN, and a calculation can end in one that is up to 0.1 eV per atom above the lowest, with another gap and another ranking of the magnetic orders.", "The moments on protactinium are the spins alone, without the orbital moment, which opposes the spin and is usually as large or larger. The real moments on protactinium, and their order, may be quite different, or they may vanish.", "Protactinium has no stable isotope, so this crystal is radioactive.", "Without a U, r²SCAN can turn an insulating oxide or halide with moments into a metal.", "r²SCAN can give a metal moments that are too large, or that the real one lacks, and can choose the wrong order.", "r²SCAN puts the magnetic metals Cr, Fe and Co too low in energy beside many of their compounds, so this crystal's energy above the hull may be too high."], "caution": "Some of these results are doubtful; see the notes after them.", "values": {"formation_energy_eV_per_atom": -3.321, "energy_above_hull_meV_per_atom": 133, "cohesive_energy_eV_per_atom": 6.56, "band_gap_eV": 0.0, "states_at_fermi_level_per_eV_per_atom": 0.64, "unenhanced_sommerfeld_coefficient_mJ_per_K2_per_mol_of_atoms": 1.51, "density_g_per_cm3": 7.51, "volume_Å3_per_atom": 16.44, "magnetic_order": "ferrimagnetic", "kind_of_order_is_decided_in_this_method": false, "net_moment_μB_per_formula_unit": 1.0, "formation_energy_with_spin_orbit_eV_per_atom": -3.33, "band_gap_with_spin_orbit_eV": 0.0, "states_at_fermi_level_with_spin_orbit_per_eV_per_atom": 0.64, "dimensions_of_bonding": 3, "is_polar": false, "nearest_neighbours_Å": {"Cr–O": 2.09, "Pa–O": 2.17, "Ba–O": 3.07}, "neighbours": {"Ba": "12 O (6 at 3.07 and 6 at 3.08 Å) [BaO₁₂ cuboctahedron]", "Cr": "6 O at 2.09 Å [CrO₆ octahedron]", "Pa": "6 O (4 at 2.17 and 2 at 2.25 Å) [PaO₆ octahedron]", "O1": "2 Pa at 2.17 Å (180° apart) and 4 Ba at 3.07 Å", "O2": "1 Cr at 2.09 Å, 1 Pa at 2.25 Å and 4 Ba at 3.08 Å"}, "shortest_distances_of_other_pairs_Å": {"Ba–Cr": 3.77, "Ba–Pa": 3.77}, "lowest_mixture_of_other_formulas": [{"formula": "Ba2Pa2O7", "space_group": "Imma", "share_of_atoms": 0.55, "formation_energy_eV_per_atom": -3.695, "structure_is_by_analogy": true}, {"formula": "Ba4Pa2O9", "space_group": "P2_1/c", "share_of_atoms": 0.25, "formation_energy_eV_per_atom": -3.489, "structure_is_by_analogy": true}, {"formula": "Ba2CrPaO6", "space_group": "Fm-3m", "share_of_atoms": 0.167, "formation_energy_eV_per_atom": -3.298, "structure_is_by_analogy": true}, {"formula": "Cr", "share_of_atoms": 0.033}], "energy_above_that_mixture_meV_per_atom": 133}, "structure": {"cell": {"a": 8.696}, "sites": [["Ba", "8c", 0.25, 0.25, 0.25], ["Cr", "2a", 0, 0, 0], ["Pa", "6b", 0, 0.5, 0.5], ["O", "12d", 0.25, 0, 0.5], ["O", "12e", 0.2408, 0, 0]], "relaxed_in": "r²SCAN", "before_relaxation": {"source": "a calculated one from the Alexandria database", "space_group": "Im-3m", "cell": {"a": 8.882}, "sites": [["Ba", "8c", 0.25, 0.25, 0.25], ["Cr", "2a", 0, 0, 0], ["Pa", "6b", 0, 0.5, 0.5], ["O", "12d", 0.25, 0, 0.5], ["O", "12e", 0.2624, 0, 0]]}}, "notes_on_the_results": {"notes": ["Through its 12 O, Ba shares faces with 6 Ba, 2 Cr and 6 Pa, and corners with 12 Ba. Through its 6 O, Cr shares faces with 8 Ba, and corners with 6 Pa. Through its 6 O, Pa shares faces with 8 Ba, and corners with 2 Cr and 4 Pa (Pa–O–Pa 180°).", "The formation energy is relative to bcc Ba, antiferromagnetic bcc Cr, tetragonal Pa and O₂ molecules.", "The magnetic order is undecided, since the lowest states are too close to rank with confidence.", "Its Fermi level lies about 0.2 eV above a gap of about 2.5 eV, with 2 electrons between them for every 20 atoms. r²SCAN puts the filled 5f levels of protactinium too high and the empty ones too low, which can close a gap, and then makes its magnetic order unreliable."]}, "run_times": {"relaxation_and_ground_state": ["The learned potential PET-OMat, first guess at the structure, which DFT may not use (20 atoms): 9 s on 4 vCPUs (AMD EPYC).", "r²SCAN single point, 16 runs (20 atoms): from 10 s to 30 s (both of those: 4×4×4 k-mesh, spin-polarised, light settings) on 4 vCPUs (Intel Xeon), summing to 5.2 min.", "r²SCAN single point, 6 runs (spin-polarised): from 12 s (40 atoms, 54 k-points, light settings) to 57 s (40 atoms, 64 k-points, light settings) on 16 vCPUs (Intel Xeon), summing to 3.0 min.", "r²SCAN relaxation (20 atoms, 5×5×5 k-mesh, spin-polarised, 10 steps): 39 s on 16 vCPUs (Intel Xeon).", "r²SCAN single point with band energies, 3 runs (20 atoms, 7×7×7 k-mesh, spin-polarised): from 17 s (bands at 23 k-points) to 24 s (bands at 9 k-points) on 16 vCPUs (Intel Xeon), summing to 64 s.", "r²SCAN single point with density of states (20 atoms, 4×4×4 k-mesh, 8×8×8 k-mesh for the density of states, spin-polarised): 20 s on 16 vCPUs (Intel Xeon).", "r²SCAN+SOC single point with density of states (20 atoms, 4×4×4 k-mesh, 8×8×8 k-mesh for the density of states): 67 s on 16 vCPUs (Intel Xeon).", "Together these used 2.0 vCPU-hours."]}}